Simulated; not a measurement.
{"formula": "C18H12Br2O2", "space_group": "P2_1", "property": "effective masses", "method": {"name": "r²SCAN+rVV10 without spin–orbit coupling or phonons, as the bare bands' conductivity masses, averaged over each edge's carriers at 300 K", "program": "The DFT code and BoltzTraP2 26.3.1"}, "notes": ["A carrier's mass is the harmonic mean over directions.", "The distance to the next band is the least at one k-point, among the states within 0.1 eV of the edge.", "Coordinates of k are in the reciprocal axes of the conventional cell.", "The remaining notes are on the crystal's structure and ground state.", "In a crystal of molecules, the gap in r²SCAN+rVV10 was typically 35 to 45% narrower than by G₀W₀ in our tests."], "caution": "The crystal's structure or ground state is in some doubt; see the notes after the results.", "structure": {"cell": {"a": 4.217, "b": 17.732, "c": 9.574, "beta": 92.48}, "sites": [["C", "2a", 0.0149, 0, 0.0789], ["C", "2a", 0.0214, 0.8683, 0.5668], ["C", "2a", 0.039, 0.101, 0.2533], ["C", "2a", 0.0482, 0.2032, 0.4276], ["C", "2a", 0.0755, 0.7287, 0.3405], ["C", "2a", 0.1357, 0.0277, 0.2118], ["C", "2a", 0.1505, 0.1302, 0.3849], ["C", "2a", 0.1495, 0.7459, 0.6575], ["C", "2a", 0.1706, 0.6444, 0.8335], ["C", "2a", 0.1757, 0.5433, 1.0076], ["C", "2a", 0.2681, 0.7171, 0.7894], ["C", "2a", 0.2808, 0.6167, 0.9668], ["C", "2a", 0.3448, 0.9866, 0.3003], ["C", "2a", 0.3566, 0.0871, 0.4708], ["C", "2a", 0.4539, 0.0166, 0.4274], ["C", "2a", 0.4198, 0.2319, -0.0045], ["C", "2a", 0.474, 0.7599, 0.8757], ["C", "2a", 0.4858, 0.6616, 0.0504], ["H", "2a", 0.0122, 0.2656, 0.7435], ["H", "2a", 0.2129, 0.3558, 0.3951], ["H", "2a", 0.1016, 0.9237, 0.6031], ["H", "2a", -0.0119, 0.3673, 0.5473], ["H", "2a", 0.1028, 0.6713, 0.3004], ["H", "2a", 0.3046, 0.7492, 0.3823], ["H", "2a", 0.2581, 0.2656, 0.9307], ["H", "2a", 0.4245, 0.9315, 0.2684], ["H", "2a", 0.442, 0.1101, 0.5702], ["H", "2a", 0.3794, 0.4844, 0.507], ["H", "2a", 0.4252, 0.1405, 0.8493], ["H", "2a", 0.4494, 0.3147, 0.1592], ["O", "2a", 0.1582, 0.2298, 0.5549], ["O", "2a", 0.2519, 0.8158, 0.6233], ["Br", "2a", 0.1289, 0.9009, 0.0267], ["Br", "2a", 0.3061, 0.5084, 0.1883]], "relaxed_in": "r²SCAN+rVV10", "starting_structure": "a measured one from the Crystallography Open Database"}, "values": {"electron_mass_mₑ": 3.3, "electron_masses_by_direction_mₑ": {"along a": 1.5, "along b": 4.9, "along c": 24}, "electron_density_of_states_mass_mₑ": 3.2, "effective_density_of_conduction_states_at_300_K_per_cm3": 1.5e+20, "conduction_bottom_at": "Γ", "distance_to_the_next_conduction_band_eV": 0.0, "hole_mass_mₑ": 7.0, "hole_masses_by_direction_mₑ": {"at 3° from a": 3.5, "along b": 12, "at 3° from the normal to the ab plane": 17}, "hole_density_of_states_mass_mₑ": 7.2, "effective_density_of_valence_states_at_300_K_per_cm3": 4.8e+20, "valence_top_at": "near k = (0.5, 0.03, −0.16)", "distance_to_the_next_valence_band_eV": 0.0}, "ground_state": {"method": "r²SCAN+rVV10", "program": "dft", "energy_above_hull_meV_per_atom": 230, "magnetic_order": "none"}, "notes_on_the_results": {"notes": ["The remaining notes are on the crystal's structure and ground state.", "The crystal's relaxation moved far from the starting structure."], "on_the_method": {"known_error": "We have no test on crystals of molecules or on bands as narrow as its electrons' and holes', whose masses depend strongly on the functional, and whose real carriers often hop as small polarons."}}, "run_times": {"this_property": ["r²SCAN+rVV10 single point with band energies, 6 runs (68 atoms, 16 k-points): from 23 s (bands at 1 k-point) to 5.1 min (bands at 320 k-points) on 16 vCPUs (Intel Xeon), summing to 14 min.", "BoltzTraP2, band interpolation and Boltzmann transport (68 atoms, 4 bands, 203 irreducible k-points): 2 s on 4 vCPUs (AMD EPYC).", "Together these used 3.8 vCPU-hours."]}}